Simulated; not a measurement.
{"step": "Ta(CH3O)5(NH2)* → Ta(CH3O)5* + NH2*", "face": "ε-TaN(10-11)", "about": "Part of a network of reactions for the thermal atomic layer deposition of TaN on itself. The slab was cut from the crystal at rev-vdW-DF2's lattice (a = 5.210, c = 2.913 Å), and is 9.2 Å thick, with its lowest 58% of atoms held and N outermost. In rev-vdW-DF2 it had the lowest surface energy of 12 endings with the film's own formula, of 4 low-index faces that aren't polar, each in its smallest cell. In rev-vdW-DF2's tests of this slab with Cl, CO and an adatom, a finer k-mesh than the energies' moved an energy of adsorption by up to 0.02 eV (0.7%), a wider cell (where the site was the same) by 0.006 eV (0.3%), and more held layers by 0.03 eV (1.1%), where the percentages are of those energies' mean size. Vibrations are taken on a rigid slab, so by the reduced mass the stretch of a bond to one of its N, other than H's, can be a quarter or more too low. The film is taken to be this form of the crystal, though it may grow in another, or be amorphous.", "method": "Plane-wave PAW DFT in our DFT code. rev-vdW-DF2 made the structures and vibrations, from starts that learned potentials proposed, and r²SCAN+rVV10, optB88-vdW and RPBE are single points on those structures. optB88-vdW is close kin to rev-vdW-DF2, so their agreement shows little, and RPBE has no dispersion, so it binds large fragments too weakly. A star marks what is adsorbed. Each fragment is alone in its cell on a clean face, where a film that grows is crowded and rough. Energies are electronic, with no zero-point energy unless they say so. The slab is Ta84N84, with its lowest 98 atoms held, in a cell of 1.96 nm² by 27.5 Å, with a dipole correction. Its k-mesh is 2×2 shifted for structures and 2×2 shifted for energies, which are extrapolated from a Gaussian smearing of 0.2 eV. Each energy had a search for lower electronic states. rev-vdW-DF2's also tested for a magnet, and the other methods have spin only where it found one. Wavenumbers are with the slab held still, so by the reduced mass the stretch of a bond to one of its atoms is too low, by up to about half where that atom is much the lighter. Reactants and products are each at their lowest found, and apart, from runs that aren't among those timed here. For a metal complex that any cycle doses, a whole silane, H2, O2, O3 and N2O, that is only among the forms in which it lands from the gas. Atoms count as bonded within 1.22 times the sum of their covalent radii plus 0.1 Å, and hollows of different stacking aren't told apart.", "search": "The learned potential PET-MAD began 18 scans and 40 guesses with the bonds half made, and refined the lowest, which it also tried at 24 other places. Another learned potential climbed from 32 copies of the lowest tops. DFT tried 2 of the lowest paths, and a lower one may exist. Moves between sites and conformers are taken to be faster than the step. One calculator jumped between all these structures, which is the likely cause of any warning on its trajectory's energy.", "known_errors": ["Against 15 barriers of small molecules on Ru, Rh, Ir and NiAl, derived from measurements (three are those of functionals that match molecular beams, one of them RPBE), the mean absolute error was 0.41 eV (46% of the mean size) in rev-vdW-DF2, 0.50 (55%) in r²SCAN+rVV10, 0.35 (39%) in optB88-vdW and 0.16 (18%) in RPBE. On average rev-vdW-DF2 put the 7 from the gas 0.56 eV (77%) too low, the 5 splittings on the surface 0.29 eV (31%) too low and the 3 recombinations 0.28 eV (22%) too high. In rev-vdW-DF2, 29 differences between them of over 0.2 eV (0.87 on average) were 58% off, and 86% had the right sign. So rev-vdW-DF2 missed our pass mark (0.2 eV and 25%, with differences under 50% off and 85% right in sign). RPBE met it. Trends between faces are barely tested. No measured case had a halogen, a precursor or a large ligand, or was on Mo or a silicide.", "In all 26 whole reactions that were checked against tabulated enthalpies (of metal halides, carbonyls and RuO₄), all four methods put the way from the gaseous precursor to the film too far uphill, by a mean 1.6 to 1.9 eV a molecule (47% to 57% of the mean size). Their spread doesn't show this error, and how it's shared among the steps is unknown.", "A random 162 steps were searched again on PET-MAD alone, about three times as hard and from another seed. In rev-vdW-DF2 its top was over 0.1 eV lower (about 14% of a typical barrier) in 24, and that much higher in 11. Only 10 of the lower ones were converged saddles that lead to the products, and those were at most 0.5 eV lower.", "As a test of the program alone, VASP made r²SCAN+rVV10 single points on the same structures for 1099 steps of smaller fragments without spin. Its barriers differed from our DFT code's by a mean 0.004 eV (0.6% of their mean size), and by at most 0.03."], "outcome": "The top is a saddle that was converged on DFT's forces, with a negative curvature along its mode. DFT relaxations from its two sides gave the structures before and after it. Those could stop at 0.05 eV/Å, so either may be a shelf and no true minimum.", "top_above_the_reactants_eV": {"rev-vdW-DF2": 0.32, "r²SCAN+rVV10": 0.3, "optB88-vdW": 0.29, "RPBE": 0.31, "range": "0.03 eV, 10% of their mean size (0.03 eV without RPBE)"}, "reaction_energy_eV": {"rev-vdW-DF2": -2.05, "r²SCAN+rVV10": -2.04, "optB88-vdW": -2.08, "RPBE": -2.34, "range": "0.30 eV, 14% of their mean size (0.04 eV without RPBE)", "signs": "agree"}, "rates": {"about": "By transition-state theory, at kT/h over the highest in free energy of the top and the two sides, with no tunnelling, diffusion or count of equivalent paths. Where two fragments meet, a constant is per site, and is to be multiplied by both coverages. The adsorbate's atoms vibrate harmonically on a rigid slab, with imaginary modes and those under 50 cm⁻¹ raised to that, which understates the entropy of what is loosely bound.", "°C": [200, 300, 400], "forward": {"rev-vdW-DF2_zero_point_change_to_the_top_eV": -0.04, "rev-vdW-DF2_prefactor_over_the_top_at_300_°C_per_s": "6.1e+12", "log10_rate_constant_per_s": {"rev-vdW-DF2": [9.8, 10.4, 10.8], "r²SCAN+rVV10": [10.0, 10.5, 10.9], "optB88-vdW": [10.1, 10.6, 11.0], "RPBE": [9.9, 10.4, 10.8], "range": [0.3, 0.2, 0.2], "range_without_RPBE": [0.3, 0.2, 0.2]}}, "backward": {"rev-vdW-DF2_zero_point_change_to_the_top_eV": 0.04, "rev-vdW-DF2_prefactor_over_the_top_at_300_°C_per_s": "3.2e+11", "log10_rate_constant_per_s": {"rev-vdW-DF2": [-14.1, -9.6, -6.5], "r²SCAN+rVV10": [-13.8, -9.4, -6.3], "optB88-vdW": [-14.0, -9.6, -6.5], "RPBE": [-17.1, -12.2, -8.7], "range": [3.3, 2.8, 2.4], "range_without_RPBE": [0.3, 0.2, 0.2]}}}, "in_rev-vdW-DF2": {"apart": {"Ta(CH3O)5(NH2)*": "Ta to 3 Ta; O to 1 Ta (×2); O to 2 Ta; N to 1 Ta", "Ta(CH3O)5*": "Ta to 1 N and 4 Ta; O to 1 Ta (×3)", "NH2*": "N to 2 Ta"}, "along_the_path": {"before": {"eV_against_the_top_on_the_structures_mesh": -0.11, "parting_Ta1–N27_Å": 2.32, "bonded": "Ta to 4 Ta; O to 2 Ta; O to 1 Ta (×2); N to 1 Ta"}, "top": {"eV_against_the_top_on_the_structures_mesh": 0.0, "parting_Ta1–N27_Å": 2.78, "bonded": "Ta to 3 Ta; O to 2 Ta; O to 1 Ta (×2); N to 1 Ta"}, "after": {"eV_against_the_top_on_the_structures_mesh": -0.65, "parting_Ta1–N27_Å": 3.78, "bonded": "Ta to 1 N and 3 Ta; O to 2 Ta; O to 1 Ta (×2); N to 1 Ta"}}, "at_the_top": {"bonds_to_the_slab_Å": {"Ta1–Ta(s)": [3.19, 3.27, 3.39], "O11–Ta(s)": [2.31, 2.54], "O21–Ta(s)": [2.15], "O26–Ta(s)": [2.08], "N27–Ta(s)": [2.08]}, "own_bonds_Å": {"Ta1–O6": 1.92, "C2–O6": 1.42, "Ta1–O11": 2.09, "C7–O11": 1.46, "Ta1–O16": 1.91, "C12–O16": 1.41, "Ta1–O21": 2.06, "C17–O21": 1.42, "Ta1–O26": 2.1, "C22–O26": 1.44}, "bader_charge_e": -1.09, "bader_charges_e": {"Ta1": 2.41, "C2": 0.51, "O6": -1.09, "C7": 0.43, "O11": -1.16, "C12": 0.53, "O16": -1.1, "C17": 0.47, "O21": -1.16, "C22": 0.46, "O26": -1.18, "N27": -1.24}, "work_function_eV": {"clean": 4.27, "with_it": 3.45}, "d_band_centre_of_the_bonded_atoms_when_clean_eV": 0.9, "largest_move_of_a_slab_atom_Å": 0.23, "wavenumbers_cm-1": "87i 59 69 76 87 108 114 122 131 142 152 167 173 180 197 206 215 223 229 235 255 273 285 292 294 309 340 355 372 379 443 471 482 496 514 533 595 631 739 909 994 1008 1054 1092 1097 1116 1126 1128 1133 1135 1137 1140 1145 1151 1372 1402 1408 1413 1416 1417 1419 1426 1429 1434 1437 1441 1450 1456 1457 1498 2894 2897 2898 2916 2921 2956 2964 2972 2978 2979 2990 2991 3000 3010 3026 3362 3458", "structure_Å": "Ta1 0.00 0.00 1.86; C2 -2.25 -0.18 4.04; H3 -2.71 0.77 4.35; H4 -2.15 -0.83 4.92; H5 -2.90 -0.67 3.29; O6 -0.95 0.07 3.52; C7 0.63 2.89 1.79; H8 0.31 3.90 1.46; H9 1.72 2.80 1.75; H10 0.27 2.76 2.83; O11 0.01 1.88 0.94; C12 2.92 0.44 3.02; H13 3.35 -0.26 2.28; H14 3.19 0.13 4.04; H15 3.35 1.44 2.83; O16 1.52 0.50 2.90; C17 -1.54 -2.68 2.14; H18 -1.24 -2.54 3.19; H19 -2.60 -2.98 2.10; H20 -0.93 -3.47 1.68; O21 -1.39 -1.46 1.43; C22 1.77 -2.54 2.56; H23 1.55 -2.12 3.55; H24 2.85 -2.61 2.40; H25 1.32 -3.54 2.47; O26 1.19 -1.69 1.54; N27 -2.42 1.27 1.36; H28 -3.28 0.72 1.47; H29 -2.21 1.74 2.24; Ta(s) 0.71 1.32 -1.19; Ta(s) -1.74 -1.11 -0.67; Ta(s) 1.60 -1.46 -0.49; Ta(s) -2.09 2.30 -0.42"}}, "notes": ["Whatever has over nine atoms other than H is in a wider cell than the rest. Each energy is taken against its own cell's clean slab."], "run_times": ["a search for a fragment's poses with the learned potential PET-MAD (197 atoms): 3,407 s on 16 vCPUs (Intel Xeon).", "a search for a step's saddles with the learned potential PET-MAD (197 atoms): 4,293 s on 16 vCPUs (AMD EPYC).", "rev-vdW-DF2 search for a saddle and its ends in our DFT code, with the learned potential PET-MAD choosing the steps, 2 runs (197 atoms): 5,242 to 13,017 s each on 16 vCPUs (AMD EPYC, Intel Xeon).", "rev-vdW-DF2 relaxation of a slab in our DFT code (168 atoms): 202 s on 16 vCPUs (Intel Xeon).", "a run of our DFT code that needed more memory, 2 runs (168 to 197 atoms): 312 to 502 s each on 16 vCPUs (AMD EPYC).", "rev-vdW-DF2 single point on a slab in our DFT code, with a search for lower electronic states, 2 runs (168 to 197 atoms): 890 to 2,057 s each on 32 vCPUs (AMD EPYC, Intel Xeon).", "r²SCAN+rVV10 single point on a slab in our DFT code, with a search for lower electronic states, 2 runs (168 to 197 atoms): 1,000 to 1,512 s each on 16 vCPUs (Intel Xeon).", "optB88-vdW single point on a slab in our DFT code, with a search for lower electronic states, 2 runs (168 to 197 atoms): 351 to 496 s each on 16 vCPUs (Intel Xeon).", "RPBE single point on a slab in our DFT code, with a search for lower electronic states, 2 runs (168 to 197 atoms): 182 to 431 s each on 16 vCPUs (AMD EPYC, Intel Xeon).", "rev-vdW-DF2 single point on a slab in our DFT code, with a search for lower electronic states (168 atoms): 192 s on 16 vCPUs (AMD EPYC).", "searches for saddles and their ends with a learned potential, and not DFT (197 atoms): 49 s on one shared H100.", "rev-vdW-DF2 force constants of an adsorbate by finite differences in our DFT code, 5 runs (197 atoms): 3,944 to 9,146 s each on 16 vCPUs (AMD EPYC, Intel Xeon)."]}